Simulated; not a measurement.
{"formula": "Y3Mg3Ag2Ga", "space_group": "P-62m", "property": "Bader charges", "method": {"name": "r²SCAN, with Bader's analysis of the density", "program": "our DFT code", "known_error": "In our tests on over 100 crystals, our DFT code's and VASP's mean charges of an element differed by 0.01 e in the median, and by about 0.3 e at most, in perchlorates, where our DFT code's match a calculation with all the electrons."}, "notes": ["A Bader charge is not an oxidation state: in a salt it's usually smaller, and in an alloy it also counts how the atoms share the space.", "Our own script averages the atoms' charges, and gives any maximum of the density on a bond between two like atoms of a non-metal or metalloid to those atoms.", "Electrons between the atoms, as in an electride, count as an atom's unless the density has a maximum there."], "structure": {"cell": {"a": 7.636, "c": 4.156}, "sites": [["Y", "3f", 0.4098, 0, 0], ["Mg", "3g", 0.7575, 0, 0.5], ["Ag", "2d", "1/3", "2/3", 0.5], ["Ga", "1a", 0, 0, 0]], "relaxed_in": "r²SCAN", "starting_structure": "a calculated one from the Open Quantum Materials Database"}, "values": {"mean_charges_e": {"Y": 1.55, "Mg": 1.27, "Ag": -2.66, "Ga": -3.16}, "mean_basin_volumes_Å3": {"Y": 18.6, "Mg": 9.1, "Ag": 41.0, "Ga": 44.5}}, "ground_state": {"method": "r²SCAN", "program": "our DFT code", "energy_above_hull_meV_per_atom": 53, "magnetic_order": "none"}, "run_times": {"this_property": ["Our DFT code, r²SCAN single point with Bader charges (9 atoms, 588 k-points): 34 s on 4 vCPUs (AMD EPYC)."]}}